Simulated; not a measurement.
{"material": "amorphous Hf₂Lu₂O₇ on 4H-SiC", "family": "amorphous insulators on GaN and silicon carbide", "design": {"channel": "4H-SiC", "host": "Hf", "guest": "Lu", "share": 0.5, "nitrogen": 0}, "what": "one periodic stack of amorphous Hf₂Lu₂O₇ and 4H-SiC(0001), with two interfaces", "formula": "Hf16Lu16C120H24O68Si120", "method": "Quenched from the melt with the learned potential PET-MAD, and partly relaxed in r²SCAN with the channel's inner planes held. The barriers use this stack's line-up, HSE06 edges for the channel, and dielectric-dependent PBE0 edges for the vibrating glass. The channel is two mirrored halves, whose backs are capped with hydrogen and face each other across a gap.", "check_against_measurements": {"summary": "Barriers for holes were compared with 18 photoemission values from three groups, mostly of simple oxides on GaN. A change of insulator within one group's values was 0.63 eV off, against 1.03 eV for predicting no change, but among the metal oxides alone it was hardly better than predicting no change. Barriers for electrons failed the same check (1.6 eV off, no better than no change), and oxynitrides, the interface's own dipole and the other properties are unchecked.", "properties": {"barrier for holes": {"bar": "missed, with an error in a change of 0.63 eV, where 0.5 was allowed and predicting no change gives 1.03", "least_change_taken_as_resolved": "0.65 eV"}}, "failed": {"barrier for electrons": "an error in a change of 1.63 eV, against a bar of 0.50 and 1.60 for predicting no change"}}, "known_limit": "Against 12 measured cases on GaN and SiC, ten of this method's conduction edges were within about 0.8 eV, as often high as low. MgO's was about 3 eV too low, and that of an oxide of Al and Ti 1.5 eV too high. So a change in the barrier for electrons between insulators was no better than predicting none.", "caveats": ["By our own rule, a cell is partly crystallised if its cations' strongest Bragg peak is over half a perfect crystal's. Glassy ones have 0.15 to 0.4 of it, and some lie between.", "The hybrid's gaps of these glasses can miss those of real films by about 2 eV either way. Silica's is 9.9 eV against a measured 8.9 (Afanas'ev and Stesmans, 2000), and MgO's barriers on GaN are 2.3 eV for holes and 0.1 for electrons, against a measured 1.2 and 2.8 (Supardan and colleagues, 2019)."], "against_photoemission": "This very pair wasn't compared. In the check's Al₂Hf₂O₇ on 4H-SiC, the insulator's conduction edge over the channel's valence edge is 0.24 eV below one group's measured value, and the barrier for holes is 1.01 eV above one group's measured value. In the check's HfO₂ on 4H-SiC, the insulator's conduction edge over the channel's valence edge is 0.23 eV above one group's measured value, and the barrier for holes is 0.57 eV above one group's measured value. This design may miss by another amount.", "quench_ps": 14.1, "partly_crystallised": false, "strongest_bragg_peak_of_the_cations": 0.342, "barriers_ev": {"electrons": 0.337, "holes": 2.554}, "r2scan_gap_at_one_k_point_ev": 2.79, "largest_force_left_ev_angstrom": 0.037, "structure_from_learned_potential": {"lattice_angstrom": [[9.228, 5.328, 0.0], [-9.228, 5.328, 0.0], [0.0, 0.0, 44.181]], "sites_fractional": [["Si", 0.9974, 0.499, 0.6203], ["Si", 0.1655, 0.8312, 0.6204], ["Si", 0.002, 0.0055, 0.6222], ["Si", 0.1692, 0.3371, 0.6183], ["Si", 0.3284, 0.6647, 0.62], ["Si", 0.3345, 0.1635, 0.6201], ["Si", 0.4964, 0.5003, 0.6193], ["Si", 0.6699, 0.8349, 0.6212], ["Si", 0.499, 0.0003, 0.621], ["Si", 0.665, 0.3395, 0.6203], ["Si", 0.8316, 0.668, 0.6219], ["Si", 0.8328, 0.1668, 0.6209], ["C", 0.1635, 0.6652, 0.6056], ["C", 0.333, 0.9978, 0.6057], ["C", 0.1688, 0.1677, 0.6063], ["C", 0.3336, 0.5029, 0.6047], ["C", 0.4999, 0.8335, 0.6074], ["C", 0.4974, 0.3332, 0.6058], ["C", 0.6661, 0.6671, 0.6063], ["C", 0.8346, 0.0017, 0.6065], ["C", 0.6658, 0.1694, 0.6073], ["C", 0.8329, 0.5026, 0.6064], ["C", 0.999, 0.8355, 0.6079], ["C", 0.9986, 0.3325, 0.6059], ["Si", 0.166, 0.6663, 0.5632], ["Si", 0.3334, 0.9995, 0.5633], ["Si", 0.1668, 0.1664, 0.5634], ["Si", 0.3336, 0.5008, 0.5627], ["Si", 0.5, 0.8334, 0.5639], ["Si", 0.4994, 0.3331, 0.5632], ["Si", 0.6668, 0.6669, 0.5636], ["Si", 0.8337, 0.0003, 0.5637], ["Si", 0.6664, 0.1671, 0.5638], ["Si", 0.8333, 0.5007, 0.5635], ["Si", 0.9994, 0.8337, 0.5642], ["Si", 0.9993, 0.333, 0.5633], ["C", 0.1667, 0.5, 0.5492], ["C", 0.3333, 0.8333, 0.5492], ["C", 0.1667, 1.0, 0.5492], ["C", 0.3333, 0.3333, 0.5492], ["C", 0.5, 0.6667, 0.5492], ["C", 0.5, 0.1667, 0.5492], ["C", 0.6667, 0.5, 0.5492], ["C", 0.8333, 0.8333, 0.5492], ["C", 0.6667, 1.0, 0.5492], ["C", 0.8333, 0.3333, 0.5492], ["C", 0.0, 0.6667, 0.5492], ["C", 0.0, 0.1667, 0.5492], ["Si", 0.1667, 0.5, 0.5063], ["Si", 0.3333, 0.8333, 0.5063], ["Si", 0.1667, 1.0, 0.5063], ["Si", 0.3333, 0.3333, 0.5063], ["Si", 0.5, 0.6667, 0.5063], ["Si", 0.5, 0.1667, 0.5063], ["Si", 0.6667, 0.5, 0.5063], ["Si", 0.8333, 0.8333, 0.5063], ["Si", 0.6667, 1.0, 0.5063], ["Si", 0.8333, 0.3333, 0.5063], ["Si", 0.0, 0.6667, 0.5063], ["Si", 0.0, 0.1667, 0.5063], ["C", 0.1667, 0.6667, 0.492], ["C", 0.3333, 0.0, 0.492], ["C", 0.1667, 0.1667, 0.492], ["C", 0.3333, 0.5, 0.492], ["C", 0.5, 0.8333, 0.492], ["C", 0.5, 0.3333, 0.492], ["C", 0.6667, 0.6667, 0.492], ["C", 0.8333, 0.0, 0.492], ["C", 0.6667, 0.1667, 0.492], ["C", 0.8333, 0.5, 0.492], ["C", 0.0, 0.8333, 0.492], ["C", 0.0, 0.3333, 0.492], ["Si", 0.1667, 0.6667, 0.4493], ["Si", 0.3333, 0.0, 0.4493], ["Si", 0.1667, 0.1667, 0.4493], ["Si", 0.3333, 0.5, 0.4493], ["Si", 0.5, 0.8333, 0.4493], ["Si", 0.5, 0.3333, 0.4493], ["Si", 0.6667, 0.6667, 0.4493], ["Si", 0.8333, 0.0, 0.4493], ["Si", 0.6667, 0.1667, 0.4493], ["Si", 0.8333, 0.5, 0.4493], ["Si", 0.0, 0.8333, 0.4493], ["Si", 0.0, 0.3333, 0.4493], ["C", 1.0, 0.5, 0.4352], ["C", 0.1667, 0.8333, 0.4352], ["C", 0.0, 0.0, 0.4352], ["C", 0.1667, 0.3333, 0.4352], ["C", 0.3333, 0.6667, 0.4352], ["C", 0.3333, 0.1667, 0.4352], ["C", 0.5, 0.5, 0.4352], ["C", 0.6667, 0.8333, 0.4352], ["C", 0.5, 1.0, 0.4352], ["C", 0.6667, 0.3333, 0.4352], ["C", 0.8333, 0.6667, 0.4352], ["C", 0.8333, 0.1667, 0.4352], ["Si", 1.0, 0.5, 0.3923], ["Si", 0.1667, 0.8333, 0.3923], ["Si", 0.0, 0.0, 0.3923], ["Si", 0.1667, 0.3333, 0.3923], ["Si", 0.3333, 0.6667, 0.3923], ["Si", 0.3333, 0.1667, 0.3923], ["Si", 0.5, 0.5, 0.3923], ["Si", 0.6667, 0.8333, 0.3923], ["Si", 0.5, 1.0, 0.3923], ["Si", 0.6667, 0.3333, 0.3923], ["Si", 0.8333, 0.6667, 0.3923], ["Si", 0.8333, 0.1667, 0.3923], ["C", 0.1667, 0.6667, 0.378], ["C", 0.3333, 0.0, 0.378], ["C", 0.1667, 0.1667, 0.378], ["C", 0.3333, 0.5, 0.378], ["C", 0.5, 0.8333, 0.378], ["C", 0.5, 0.3333, 0.378], ["C", 0.6667, 0.6667, 0.378], ["C", 0.8333, 0.0, 0.378], ["C", 0.6667, 0.1667, 0.378], ["C", 0.8333, 0.5, 0.378], ["C", 0.0, 0.8333, 0.378], ["C", 0.0, 0.3333, 0.378], ["H", 0.1667, 0.6667, 0.3538], ["H", 0.3333, 0.0, 0.3538], ["H", 0.1667, 0.1667, 0.3538], ["H", 0.3333, 0.5, 0.3538], ["H", 0.5, 0.8333, 0.3538], ["H", 0.5, 0.3333, 0.3538], ["H", 0.6667, 0.6667, 0.3538], ["H", 0.8333, 0.0, 0.3538], ["H", 0.6667, 0.1667, 0.3538], ["H", 0.8333, 0.5, 0.3538], ["H", 0.0, 0.8333, 0.3538], ["H", 0.0, 0.3333, 0.3538], ["Si", 0.0017, 0.5028, 0.9998], ["Si", 0.1696, 0.8399, 0.0006], ["Si", 0.9999, 0.0028, 0.9992], ["Si", 0.1656, 0.3359, 0.9999], ["Si", 0.3323, 0.6693, 0.9989], ["Si", 0.3357, 0.1717, 0.0005], ["Si", 0.5053, 0.5065, 0.0013], ["Si", 0.6721, 0.8321, 0.9991], ["Si", 0.5031, 0.0016, 0.9994], ["Si", 0.6685, 0.3388, 1.0], ["Si", 0.8378, 0.6693, 0.9996], ["Si", 0.8314, 0.1704, 0.9992], ["C", 0.1676, 0.6702, 0.0139], ["C", 0.3377, 0.0051, 0.0139], ["C", 0.1677, 0.1702, 0.014], ["C", 0.3339, 0.5027, 0.0134], ["C", 0.5024, 0.8337, 0.0131], ["C", 0.5012, 0.3374, 0.0145], ["C", 0.6716, 0.6689, 0.015], ["C", 0.8334, 0.0035, 0.0132], ["C", 0.6665, 0.1694, 0.0141], ["C", 0.8364, 0.5028, 0.0141], ["C", 0.0015, 0.8368, 0.0142], ["C", 1.0, 0.3351, 0.0139], ["Si", 0.1667, 0.6672, 0.0568], ["Si", 0.3343, 0.001, 0.0569], ["Si", 0.1667, 0.1673, 0.0568], ["Si", 0.3332, 0.5005, 0.0567], ["Si", 0.5005, 0.8333, 0.0564], ["Si", 0.5002, 0.3339, 0.0572], ["Si", 0.6678, 0.6672, 0.0572], ["Si", 0.8331, 0.0006, 0.0564], ["Si", 0.6666, 0.1669, 0.0568], ["Si", 0.834, 0.5006, 0.0569], ["Si", 0.9999, 0.8338, 0.0568], ["Si", 0.9998, 0.3333, 0.0568], ["C", 0.1667, 0.5, 0.0711], ["C", 0.3333, 0.8333, 0.0711], ["C", 0.1667, 1.0, 0.0711], ["C", 0.3333, 0.3333, 0.0711], ["C", 0.5, 0.6667, 0.0711], ["C", 0.5, 0.1667, 0.0711], ["C", 0.6667, 0.5, 0.0711], ["C", 0.8333, 0.8333, 0.0711], ["C", 0.6667, 1.0, 0.0711], ["C", 0.8333, 0.3333, 0.0711], ["C", 0.0, 0.6667, 0.0711], ["C", 0.0, 0.1667, 0.0711], ["Si", 0.1667, 0.5, 0.114], ["Si", 0.3333, 0.8333, 0.114], ["Si", 0.1667, 1.0, 0.114], ["Si", 0.3333, 0.3333, 0.114], ["Si", 0.5, 0.6667, 0.114], ["Si", 0.5, 0.1667, 0.114], ["Si", 0.6667, 0.5, 0.114], ["Si", 0.8333, 0.8333, 0.114], ["Si", 0.6667, 1.0, 0.114], ["Si", 0.8333, 0.3333, 0.114], ["Si", 0.0, 0.6667, 0.114], ["Si", 0.0, 0.1667, 0.114], ["C", 0.1667, 0.6667, 0.1283], ["C", 0.3333, 0.0, 0.1283], ["C", 0.1667, 0.1667, 0.1283], ["C", 0.3333, 0.5, 0.1283], ["C", 0.5, 0.8333, 0.1283], ["C", 0.5, 0.3333, 0.1283], ["C", 0.6667, 0.6667, 0.1283], ["C", 0.8333, 0.0, 0.1283], ["C", 0.6667, 0.1667, 0.1283], ["C", 0.8333, 0.5, 0.1283], ["C", 0.0, 0.8333, 0.1283], ["C", 0.0, 0.3333, 0.1283], ["Si", 0.1667, 0.6667, 0.171], ["Si", 0.3333, 0.0, 0.171], ["Si", 0.1667, 0.1667, 0.171], ["Si", 0.3333, 0.5, 0.171], ["Si", 0.5, 0.8333, 0.171], ["Si", 0.5, 0.3333, 0.171], ["Si", 0.6667, 0.6667, 0.171], ["Si", 0.8333, 0.0, 0.171], ["Si", 0.6667, 0.1667, 0.171], ["Si", 0.8333, 0.5, 0.171], ["Si", 0.0, 0.8333, 0.171], ["Si", 0.0, 0.3333, 0.171], ["C", 1.0, 0.5, 0.1851], ["C", 0.1667, 0.8333, 0.1851], ["C", 0.0, 0.0, 0.1851], ["C", 0.1667, 0.3333, 0.1851], ["C", 0.3333, 0.6667, 0.1851], ["C", 0.3333, 0.1667, 0.1851], ["C", 0.5, 0.5, 0.1851], ["C", 0.6667, 0.8333, 0.1851], ["C", 0.5, 1.0, 0.1851], ["C", 0.6667, 0.3333, 0.1851], ["C", 0.8333, 0.6667, 0.1851], ["C", 0.8333, 0.1667, 0.1851], ["Si", 1.0, 0.5, 0.228], ["Si", 0.1667, 0.8333, 0.228], ["Si", 0.0, 0.0, 0.228], ["Si", 0.1667, 0.3333, 0.228], ["Si", 0.3333, 0.6667, 0.228], ["Si", 0.3333, 0.1667, 0.228], ["Si", 0.5, 0.5, 0.228], ["Si", 0.6667, 0.8333, 0.228], ["Si", 0.5, 1.0, 0.228], ["Si", 0.6667, 0.3333, 0.228], ["Si", 0.8333, 0.6667, 0.228], ["Si", 0.8333, 0.1667, 0.228], ["C", 0.1667, 0.6667, 0.2422], ["C", 0.3333, 0.0, 0.2422], ["C", 0.1667, 0.1667, 0.2422], ["C", 0.3333, 0.5, 0.2422], ["C", 0.5, 0.8333, 0.2422], ["C", 0.5, 0.3333, 0.2422], ["C", 0.6667, 0.6667, 0.2422], ["C", 0.8333, 0.0, 0.2422], ["C", 0.6667, 0.1667, 0.2422], ["C", 0.8333, 0.5, 0.2422], ["C", 0.0, 0.8333, 0.2422], ["C", 0.0, 0.3333, 0.2422], ["H", 0.1667, 0.6667, 0.2665], ["H", 0.3333, 0.0, 0.2665], ["H", 0.1667, 0.1667, 0.2665], ["H", 0.3333, 0.5, 0.2665], ["H", 0.5, 0.8333, 0.2665], ["H", 0.5, 0.3333, 0.2665], ["H", 0.6667, 0.6667, 0.2665], ["H", 0.8333, 0.0, 0.2665], ["H", 0.6667, 0.1667, 0.2665], ["H", 0.8333, 0.5, 0.2665], ["H", 0.0, 0.8333, 0.2665], ["H", 0.0, 0.3333, 0.2665], ["O", 0.6801, 0.8391, 0.6581], ["O", 0.7933, 0.6603, 0.8897], ["O", 0.1758, 0.8309, 0.6571], ["Lu", 0.1526, 0.6896, 0.9311], ["Lu", 0.153, 0.0064, 0.9346], ["O", 0.6645, 0.4112, 0.7191], ["O", 0.4932, 0.1316, 0.8913], ["O", 0.0691, 0.4972, 0.9023], ["O", 0.8436, 0.9143, 0.8662], ["O", 0.4884, 0.4263, 0.775], ["O", 0.522, 0.7929, 0.8475], ["O", 0.0001, 0.1781, 0.9081], ["O", 0.8269, 0.1875, 0.9619], ["Hf", 0.4417, 0.9389, 0.8727], ["O", 0.5866, 0.6389, 0.7133], ["O", 0.162, 0.3402, 0.9615], ["O", 0.2909, 0.1041, 0.7702], ["O", 0.3355, 0.8638, 0.788], ["Lu", 0.2206, 0.672, 0.7506], ["Lu", 0.6798, 0.2037, 0.6856], ["O", 0.9587, 0.0446, 0.7407], ["Lu", 0.8606, 0.0314, 0.6926], ["O", 0.5508, 0.4055, 0.9122], ["O", 0.8248, 0.163, 0.6583], ["O", 0.2119, 0.4503, 0.764], ["Hf", 0.6858, 0.6081, 0.9305], ["O", 0.0306, 0.7163, 0.7621], ["O", 0.1847, 0.0137, 0.7101], ["Hf", 0.6529, 0.7066, 0.8641], ["O", 0.0841, 0.8243, 0.9074], ["O", 0.038, 0.5061, 0.724], ["Hf", 0.4618, 0.2569, 0.746], ["Hf", 0.4454, 0.2788, 0.8752], ["Hf", 0.5046, 0.8487, 0.8048], ["O", 0.4092, 0.2299, 0.8293], ["O", 0.5144, 0.0313, 0.8289], ["O", 0.8131, 0.2757, 0.9045], ["O", 0.0773, 0.9098, 0.8086], ["O", 0.0101, 0.0285, 0.6592], ["O", 0.7698, 0.5108, 0.7857], ["O", 0.6997, 0.3543, 0.8383], ["Lu", 0.0852, 0.9529, 0.7527], ["O", 0.8356, 0.6636, 0.9625], ["O", 0.4961, 0.0047, 0.6588], ["Hf", 0.7253, 0.2097, 0.8097], ["O", 0.6791, 0.014, 0.7873], ["O", 0.8163, 0.6586, 0.6591], ["Hf", 0.3146, 0.9644, 0.6871], ["O", 0.0105, 0.5008, 0.9624], ["Hf", 0.9313, 0.6905, 0.8033], ["Lu", 0.3459, 0.3521, 0.9372], ["O", 0.5908, 0.2172, 0.7756], ["O", 0.4917, 0.496, 0.6565], ["O", 0.4619, 0.7179, 0.7688], ["Lu", 0.2072, 0.2059, 0.6858], ["O", 0.1776, 0.8542, 0.9637], ["O", 0.0035, 0.0053, 0.9628], ["O", 0.2571, 0.931, 0.8545], ["O", 0.8562, 0.2205, 0.8467], ["Lu", 0.6274, 0.1842, 0.9329], ["O", 0.6469, 0.9638, 0.7075], ["O", 0.6646, 0.3444, 0.9635], ["O", 0.5208, 0.4869, 0.8538], ["O", 0.3441, 0.7946, 0.9042], ["O", 0.3122, 0.5852, 0.7132], ["O", 0.3346, 0.1486, 0.6574], ["Lu", 0.9004, 0.431, 0.8675], ["O", 0.5118, 0.9985, 0.9619], ["O", 0.7444, 0.6761, 0.8235], ["O", 0.0522, 0.269, 0.7031], ["Hf", 0.3101, 0.0215, 0.8125], ["O", 0.9974, 0.4913, 0.6572], ["Lu", 0.8378, 0.4368, 0.7475], ["Hf", 0.6492, 0.5312, 0.685], ["O", 0.3141, 0.6521, 0.657], ["O", 0.6757, 0.8131, 0.9625], ["Hf", 0.5957, 0.4425, 0.8143], ["Hf", 0.8338, 0.0883, 0.8815], ["Lu", 0.4965, 0.7591, 0.6887], ["O", 0.1833, 0.3529, 0.655], ["O", 0.513, 0.5141, 0.9637], ["Hf", 0.4093, 0.5253, 0.7463], ["O", 0.2704, 0.2025, 0.8998], ["O", 0.633, 0.987, 0.8994], ["O", 0.3633, 0.3397, 0.7204], ["O", 0.3317, 0.1782, 0.9626], ["Hf", 0.9909, 0.3322, 0.9333], ["Lu", 0.572, 0.022, 0.7443], ["Lu", 0.004, 0.2661, 0.7505], ["O", 0.3484, 0.846, 0.7188], ["Hf", 0.1332, 0.4755, 0.6857], ["O", 0.9874, 0.6372, 0.8416], ["Lu", 0.0085, 0.8285, 0.8661], ["Lu", 0.5152, 0.8172, 0.9353], ["O", 0.6607, 0.3555, 0.6575], ["O", 0.4873, 0.1284, 0.7148], ["O", 0.8956, 0.3315, 0.7846], ["O", 0.5682, 0.6805, 0.907], ["O", 0.325, 0.6731, 0.9616], ["O", 0.7865, 0.2237, 0.7288]]}, "structure_after_r2scan": {"lattice_angstrom": [[9.228, 5.328, 0.0], [-9.228, 5.328, 0.0], [0.0, 0.0, 44.181]], "sites_fractional": [["Si", 0.9987, 0.4963, 0.6206], ["Si", 0.165, 0.8286, 0.6199], ["Si", 0.0004, 0.0011, 0.6218], ["Si", 0.1705, 0.3328, 0.6189], ["Si", 0.3276, 0.6621, 0.6203], ["Si", 0.3343, 0.161, 0.6205], ["Si", 0.4987, 0.5007, 0.6195], ["Si", 0.6704, 0.8335, 0.6205], ["Si", 0.4986, 0.9979, 0.6207], ["Si", 0.6649, 0.3361, 0.6189], ["Si", 0.8323, 0.6653, 0.6216], ["Si", 0.8319, 0.1643, 0.6208], ["C", 0.1635, 0.6628, 0.6056], ["C", 0.3329, 0.996, 0.6058], ["C", 0.1682, 0.1642, 0.6064], ["C", 0.3339, 0.5006, 0.6052], ["C", 0.4994, 0.8311, 0.6074], ["C", 0.4972, 0.3323, 0.606], ["C", 0.6674, 0.6659, 0.6061], ["C", 0.8345, 0.0004, 0.6063], ["C", 0.6656, 0.1669, 0.6069], ["C", 0.8341, 0.5003, 0.6064], ["C", 0.9986, 0.8327, 0.6076], ["C", 0.9997, 0.3301, 0.6064], ["Si", 0.166, 0.6657, 0.5633], ["Si", 0.3333, 0.9992, 0.5633], ["Si", 0.1667, 0.1658, 0.5635], ["Si", 0.3337, 0.5004, 0.5629], ["Si", 0.4995, 0.8327, 0.5639], ["Si", 0.499, 0.333, 0.5632], ["Si", 0.667, 0.6666, 0.5635], ["Si", 0.8339, 0.0002, 0.5636], ["Si", 0.6664, 0.1665, 0.5635], ["Si", 0.8339, 0.5006, 0.5635], ["Si", 0.9992, 0.8331, 0.564], ["Si", 0.9997, 0.3325, 0.5635], ["C", 0.1667, 0.5, 0.5492], ["C", 0.3333, 0.8333, 0.5492], ["C", 0.1667, 1.0, 0.5492], ["C", 0.3333, 0.3333, 0.5492], ["C", 0.5, 0.6667, 0.5492], ["C", 0.5, 0.1667, 0.5492], ["C", 0.6667, 0.5, 0.5492], ["C", 0.8333, 0.8333, 0.5492], ["C", 0.6667, 1.0, 0.5492], ["C", 0.8333, 0.3333, 0.5492], ["C", 0.0, 0.6667, 0.5492], ["C", 0.0, 0.1667, 0.5492], ["Si", 0.1667, 0.5, 0.5063], ["Si", 0.3333, 0.8333, 0.5063], ["Si", 0.1667, 1.0, 0.5063], ["Si", 0.3333, 0.3333, 0.5063], ["Si", 0.5, 0.6667, 0.5063], ["Si", 0.5, 0.1667, 0.5063], ["Si", 0.6667, 0.5, 0.5063], ["Si", 0.8333, 0.8333, 0.5063], ["Si", 0.6667, 1.0, 0.5063], ["Si", 0.8333, 0.3333, 0.5063], ["Si", 0.0, 0.6667, 0.5063], ["Si", 0.0, 0.1667, 0.5063], ["C", 0.1667, 0.6667, 0.492], ["C", 0.3333, 0.0, 0.492], ["C", 0.1667, 0.1667, 0.492], ["C", 0.3333, 0.5, 0.492], ["C", 0.5, 0.8333, 0.492], ["C", 0.5, 0.3333, 0.492], ["C", 0.6667, 0.6667, 0.492], ["C", 0.8333, 0.0, 0.492], ["C", 0.6667, 0.1667, 0.492], ["C", 0.8333, 0.5, 0.492], ["C", 0.0, 0.8333, 0.492], ["C", 0.0, 0.3333, 0.492], ["Si", 0.1667, 0.6667, 0.4493], ["Si", 0.3333, 0.0, 0.4493], ["Si", 0.1667, 0.1667, 0.4493], ["Si", 0.3333, 0.5, 0.4493], ["Si", 0.5, 0.8333, 0.4493], ["Si", 0.5, 0.3333, 0.4493], ["Si", 0.6667, 0.6667, 0.4493], ["Si", 0.8333, 0.0, 0.4493], ["Si", 0.6667, 0.1667, 0.4493], ["Si", 0.8333, 0.5, 0.4493], ["Si", 0.0, 0.8333, 0.4493], ["Si", 0.0, 0.3333, 0.4493], ["C", 1.0, 0.5, 0.4352], ["C", 0.1667, 0.8333, 0.4352], ["C", 0.0, 0.0, 0.4352], ["C", 0.1667, 0.3333, 0.4352], ["C", 0.3333, 0.6667, 0.4352], ["C", 0.3333, 0.1667, 0.4352], ["C", 0.5, 0.5, 0.4352], ["C", 0.6667, 0.8333, 0.4352], ["C", 0.5, 1.0, 0.4352], ["C", 0.6667, 0.3333, 0.4352], ["C", 0.8333, 0.6667, 0.4352], ["C", 0.8333, 0.1667, 0.4352], ["Si", 1.0, 0.5, 0.3923], ["Si", 0.1667, 0.8333, 0.3923], ["Si", 0.0, 0.0, 0.3923], ["Si", 0.1667, 0.3333, 0.3923], ["Si", 0.3333, 0.6667, 0.3923], ["Si", 0.3333, 0.1667, 0.3923], ["Si", 0.5, 0.5, 0.3923], ["Si", 0.6667, 0.8333, 0.3923], ["Si", 0.5, 1.0, 0.3923], ["Si", 0.6667, 0.3333, 0.3923], ["Si", 0.8333, 0.6667, 0.3923], ["Si", 0.8333, 0.1667, 0.3923], ["C", 0.1667, 0.6667, 0.378], ["C", 0.3333, 0.0, 0.378], ["C", 0.1667, 0.1667, 0.378], ["C", 0.3333, 0.5, 0.378], ["C", 0.5, 0.8333, 0.378], ["C", 0.5, 0.3333, 0.378], ["C", 0.6667, 0.6667, 0.378], ["C", 0.8333, 0.0, 0.378], ["C", 0.6667, 0.1667, 0.378], ["C", 0.8333, 0.5, 0.378], ["C", 0.0, 0.8333, 0.378], ["C", 0.0, 0.3333, 0.378], ["H", 0.1667, 0.6667, 0.3538], ["H", 0.3333, 0.0, 0.3538], ["H", 0.1667, 0.1667, 0.3538], ["H", 0.3333, 0.5, 0.3538], ["H", 0.5, 0.8333, 0.3538], ["H", 0.5, 0.3333, 0.3538], ["H", 0.6667, 0.6667, 0.3538], ["H", 0.8333, 0.0, 0.3538], ["H", 0.6667, 0.1667, 0.3538], ["H", 0.8333, 0.5, 0.3538], ["H", 0.0, 0.8333, 0.3538], ["H", 0.0, 0.3333, 0.3538], ["Si", 0.0008, 0.4998, 0.9999], ["Si", 0.1669, 0.8357, 0.0009], ["Si", 0.9973, 0.0007, 0.9999], ["Si", 0.1646, 0.3332, 0.9996], ["Si", 0.3324, 0.6674, 0.9995], ["Si", 0.3324, 0.1668, 0.0004], ["Si", 0.5026, 0.503, 0.0005], ["Si", 0.6702, 0.8347, 0.0004], ["Si", 0.4994, 0.9963, 0.9989], ["Si", 0.6691, 0.3399, 0.9998], ["Si", 0.8357, 0.6689, 0.0], ["Si", 0.8293, 0.1678, 0.9997], ["C", 0.1665, 0.6674, 0.014], ["C", 0.3352, 0.0016, 0.0139], ["C", 0.1665, 0.1681, 0.014], ["C", 0.333, 0.5002, 0.0132], ["C", 0.5, 0.8322, 0.014], ["C", 0.5, 0.3346, 0.0138], ["C", 0.6685, 0.6671, 0.0145], ["C", 0.8331, 0.0036, 0.0142], ["C", 0.6636, 0.1683, 0.0133], ["C", 0.8358, 0.502, 0.0141], ["C", 0.9998, 0.835, 0.0144], ["C", 0.9991, 0.3327, 0.0139], ["Si", 0.1665, 0.6667, 0.0568], ["Si", 0.334, 0.0004, 0.0568], ["Si", 0.1665, 0.167, 0.0568], ["Si", 0.3332, 0.5, 0.0566], ["Si", 0.4998, 0.8331, 0.0567], ["Si", 0.5, 0.3333, 0.0569], ["Si", 0.667, 0.6666, 0.057], ["Si", 0.8333, 0.0009, 0.0568], ["Si", 0.6657, 0.1667, 0.0565], ["Si", 0.8339, 0.5003, 0.0569], ["Si", 0.9996, 0.8333, 0.057], ["Si", 0.9997, 0.3328, 0.0568], ["C", 0.1667, 0.5, 0.0711], ["C", 0.3333, 0.8333, 0.0711], ["C", 0.1667, 1.0, 0.0711], ["C", 0.3333, 0.3333, 0.0711], ["C", 0.5, 0.6667, 0.0711], ["C", 0.5, 0.1667, 0.0711], ["C", 0.6667, 0.5, 0.0711], ["C", 0.8333, 0.8333, 0.0711], ["C", 0.6667, 1.0, 0.0711], ["C", 0.8333, 0.3333, 0.0711], ["C", 0.0, 0.6667, 0.0711], ["C", 0.0, 0.1667, 0.0711], ["Si", 0.1667, 0.5, 0.114], ["Si", 0.3333, 0.8333, 0.114], ["Si", 0.1667, 1.0, 0.114], ["Si", 0.3333, 0.3333, 0.114], ["Si", 0.5, 0.6667, 0.114], ["Si", 0.5, 0.1667, 0.114], ["Si", 0.6667, 0.5, 0.114], ["Si", 0.8333, 0.8333, 0.114], ["Si", 0.6667, 1.0, 0.114], ["Si", 0.8333, 0.3333, 0.114], ["Si", 0.0, 0.6667, 0.114], ["Si", 0.0, 0.1667, 0.114], ["C", 0.1667, 0.6667, 0.1283], ["C", 0.3333, 0.0, 0.1283], ["C", 0.1667, 0.1667, 0.1283], ["C", 0.3333, 0.5, 0.1283], ["C", 0.5, 0.8333, 0.1283], ["C", 0.5, 0.3333, 0.1283], ["C", 0.6667, 0.6667, 0.1283], ["C", 0.8333, 0.0, 0.1283], ["C", 0.6667, 0.1667, 0.1283], ["C", 0.8333, 0.5, 0.1283], ["C", 0.0, 0.8333, 0.1283], ["C", 0.0, 0.3333, 0.1283], ["Si", 0.1667, 0.6667, 0.171], ["Si", 0.3333, 0.0, 0.171], ["Si", 0.1667, 0.1667, 0.171], ["Si", 0.3333, 0.5, 0.171], ["Si", 0.5, 0.8333, 0.171], ["Si", 0.5, 0.3333, 0.171], ["Si", 0.6667, 0.6667, 0.171], ["Si", 0.8333, 0.0, 0.171], ["Si", 0.6667, 0.1667, 0.171], ["Si", 0.8333, 0.5, 0.171], ["Si", 0.0, 0.8333, 0.171], ["Si", 0.0, 0.3333, 0.171], ["C", 1.0, 0.5, 0.1851], ["C", 0.1667, 0.8333, 0.1851], ["C", 0.0, 0.0, 0.1851], ["C", 0.1667, 0.3333, 0.1851], ["C", 0.3333, 0.6667, 0.1851], ["C", 0.3333, 0.1667, 0.1851], ["C", 0.5, 0.5, 0.1851], ["C", 0.6667, 0.8333, 0.1851], ["C", 0.5, 1.0, 0.1851], ["C", 0.6667, 0.3333, 0.1851], ["C", 0.8333, 0.6667, 0.1851], ["C", 0.8333, 0.1667, 0.1851], ["Si", 1.0, 0.5, 0.228], ["Si", 0.1667, 0.8333, 0.228], ["Si", 0.0, 0.0, 0.228], ["Si", 0.1667, 0.3333, 0.228], ["Si", 0.3333, 0.6667, 0.228], ["Si", 0.3333, 0.1667, 0.228], ["Si", 0.5, 0.5, 0.228], ["Si", 0.6667, 0.8333, 0.228], ["Si", 0.5, 1.0, 0.228], ["Si", 0.6667, 0.3333, 0.228], ["Si", 0.8333, 0.6667, 0.228], ["Si", 0.8333, 0.1667, 0.228], ["C", 0.1667, 0.6667, 0.2422], ["C", 0.3333, 0.0, 0.2422], ["C", 0.1667, 0.1667, 0.2422], ["C", 0.3333, 0.5, 0.2422], ["C", 0.5, 0.8333, 0.2422], ["C", 0.5, 0.3333, 0.2422], ["C", 0.6667, 0.6667, 0.2422], ["C", 0.8333, 0.0, 0.2422], ["C", 0.6667, 0.1667, 0.2422], ["C", 0.8333, 0.5, 0.2422], ["C", 0.0, 0.8333, 0.2422], ["C", 0.0, 0.3333, 0.2422], ["H", 0.1667, 0.6667, 0.2665], ["H", 0.3333, 0.0, 0.2665], ["H", 0.1667, 0.1667, 0.2665], ["H", 0.3333, 0.5, 0.2665], ["H", 0.5, 0.8333, 0.2665], ["H", 0.5, 0.3333, 0.2665], ["H", 0.6667, 0.6667, 0.2665], ["H", 0.8333, 0.0, 0.2665], ["H", 0.6667, 0.1667, 0.2665], ["H", 0.8333, 0.5, 0.2665], ["H", 0.0, 0.8333, 0.2665], ["H", 0.0, 0.3333, 0.2665], ["O", 0.6825, 0.838, 0.6573], ["O", 0.7969, 0.5796, 0.891], ["O", 0.172, 0.8225, 0.6565], ["Lu", 0.1564, 0.6778, 0.9321], ["Lu", 0.1405, 0.9888, 0.9353], ["O", 0.668, 0.3763, 0.7169], ["O", 0.4837, 0.0926, 0.8927], ["O", 0.0513, 0.484, 0.9039], ["O", 0.8456, 0.8689, 0.8719], ["O", 0.4881, 0.3933, 0.7756], ["O", 0.5307, 0.742, 0.8463], ["O", 0.0019, 0.1669, 0.9089], ["O", 0.8197, 0.1827, 0.9624], ["Hf", 0.4425, 0.9086, 0.8736], ["O", 0.586, 0.597, 0.7152], ["O", 0.161, 0.3337, 0.9612], ["O", 0.2883, 0.0647, 0.7703], ["O", 0.3253, 0.8169, 0.7901], ["Lu", 0.219, 0.6402, 0.7514], ["Lu", 0.6704, 0.1971, 0.6851], ["O", 0.9664, 0.0212, 0.7389], ["Lu", 0.8466, 0.0177, 0.6915], ["O", 0.5359, 0.3441, 0.9131], ["O", 0.8177, 0.1567, 0.6583], ["O", 0.2094, 0.4183, 0.7647], ["Hf", 0.6871, 0.5411, 0.9325], ["O", 0.031, 0.6885, 0.7622], ["O", 0.1854, 0.9852, 0.7099], ["Hf", 0.6535, 0.6638, 0.8651], ["O", 0.0858, 0.8089, 0.9077], ["O", 0.0324, 0.4738, 0.7252], ["Hf", 0.4572, 0.2206, 0.747], ["Hf", 0.4287, 0.2316, 0.8749], ["Hf", 0.5013, 0.806, 0.8051], ["O", 0.4113, 0.1926, 0.8284], ["O", 0.5088, 0.9858, 0.8295], ["O", 0.8001, 0.248, 0.9044], ["O", 0.0763, 0.8792, 0.8097], ["O", 0.0033, 0.0155, 0.6591], ["O", 0.7714, 0.4792, 0.7857], ["O", 0.7046, 0.3163, 0.8381], ["Lu", 0.0821, 0.919, 0.7514], ["O", 0.832, 0.6618, 0.9628], ["O", 0.4979, 0.0037, 0.6587], ["Hf", 0.727, 0.1664, 0.8109], ["O", 0.6692, 0.9726, 0.7867], ["O", 0.8183, 0.6521, 0.6591], ["Hf", 0.3146, 0.9338, 0.6875], ["O", 0.0082, 0.493, 0.9626], ["Hf", 0.9325, 0.6593, 0.8035], ["Lu", 0.3361, 0.3343, 0.9355], ["O", 0.5905, 0.1884, 0.7766], ["O", 0.504, 0.5092, 0.6572], ["O", 0.457, 0.6818, 0.7687], ["Lu", 0.1947, 0.1739, 0.6868], ["O", 0.1715, 0.8429, 0.964], ["O", 0.9986, 0.0014, 0.9635], ["O", 0.2589, 0.913, 0.8557], ["O", 0.8364, 0.1409, 0.8449], ["Lu", 0.6171, 0.1729, 0.9339], ["O", 0.6398, 0.8968, 0.7117], ["O", 0.6731, 0.3583, 0.9622], ["O", 0.5219, 0.4434, 0.855], ["O", 0.3404, 0.7544, 0.9026], ["O", 0.3095, 0.5503, 0.7131], ["O", 0.3363, 0.1459, 0.6576], ["Lu", 0.8723, 0.4371, 0.8738], ["O", 0.5039, 0.9874, 0.9615], ["O", 0.749, 0.6387, 0.8257], ["O", 0.0469, 0.2485, 0.7024], ["Hf", 0.3083, 0.9823, 0.812], ["O", 0.9994, 0.4842, 0.6576], ["Lu", 0.8302, 0.3945, 0.7483], ["Hf", 0.657, 0.5102, 0.684], ["O", 0.3128, 0.6464, 0.6575], ["O", 0.6777, 0.8322, 0.9643], ["Hf", 0.5963, 0.4008, 0.8145], ["Hf", 0.8336, 0.0513, 0.8832], ["Lu", 0.5002, 0.7091, 0.6871], ["O", 0.1877, 0.3407, 0.6557], ["O", 0.5071, 0.5009, 0.9624], ["Hf", 0.4058, 0.4893, 0.7467], ["O", 0.256, 0.1718, 0.899], ["O", 0.6286, 0.9476, 0.8984], ["O", 0.3537, 0.3003, 0.7223], ["O", 0.3255, 0.1672, 0.9624], ["Hf", 0.9811, 0.3155, 0.9331], ["Lu", 0.5715, 0.9833, 0.7433], ["Lu", 0.0072, 0.2371, 0.7498], ["O", 0.3372, 0.8124, 0.7193], ["Hf", 0.13, 0.4555, 0.6855], ["O", 0.9962, 0.6128, 0.8413], ["Lu", 0.0218, 0.8081, 0.865], ["Lu", 0.5182, 0.7789, 0.9337], ["O", 0.6584, 0.3484, 0.6563], ["O", 0.4845, 0.0955, 0.7155], ["O", 0.8895, 0.2869, 0.7839], ["O", 0.5842, 0.636, 0.9091], ["O", 0.3276, 0.6673, 0.9621], ["O", 0.779, 0.1791, 0.7262]]}, "definitions": "The barrier for holes is the channel's valence edge less the insulator's, and that for electrons is the insulator's conduction edge less the channel's. By our own rule, the glass's valence edge passes over one filled level for every 20 anions, which in oxides usually puts it 0.2 to 0.7 eV under the highest, and with nitrogen can put it further. Its conduction edge passes over up to as many empty levels that are spread over fewer than ten atoms.", "run_times": ["r²SCAN and HSE06 on the channel's crystal (8 atoms): 8 s on 16 vCPUs (Intel Xeon).", "melt, quench and vibrations of the glass with PET-MAD, 6 runs (99 atoms): 1,200 to 2,535 s each on 4 vCPUs (AMD EPYC, Intel Xeon).", "r²SCAN relaxation of the glass in the DFT code, 6 runs (99 atoms): 207 to 644 s each on 16 vCPUs (AMD EPYC, Intel Xeon).", "levels of the glass in the DFT code, once with HSE06 and twice with dielectric-dependent PBE0, 6 runs (99 atoms): 538 to 1,775 s each on 16 vCPUs (AMD EPYC, Intel Xeon).", "melt and quench of the insulator on the channel with PET-MAD, 10 runs (268 atoms): 843 to 1,823 s each on 16 vCPUs (AMD EPYC, Intel Xeon).", "r²SCAN relaxation of the stack in the DFT code, 10 runs (364 atoms): 290 to 634 s each on 16 vCPUs (Intel Xeon)."]}